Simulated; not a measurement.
{"material": "amorphous Ti₀.₈Al₀.₂O₁.₉ on GaN", "family": "amorphous insulators on GaN and silicon carbide", "design": {"channel": "GaN", "host": "Ti", "guest": "Al", "share": 0.2, "nitrogen": 0}, "what": "one periodic stack of amorphous Ti₀.₈Al₀.₂O₁.₉ and GaN(0001), with two interfaces", "formula": "Al8Ga120Ti32H18N120O85", "method": "Quenched from the melt with the learned potential PET-MAD, and partly relaxed in r²SCAN with the channel's inner planes held. The barriers use this stack's line-up, HSE06 edges for the channel, and dielectric-dependent PBE0 edges for the vibrating glass. The channel is two mirrored halves, whose backs are capped with hydrogen and face each other across a gap.", "check_against_measurements": {"summary": "Barriers for holes were compared with 18 photoemission values from three groups, mostly of simple oxides on GaN. A change of insulator within one group's values was 0.63 eV off, against 1.03 eV for predicting no change, but among the metal oxides alone it was hardly better than predicting no change. Barriers for electrons failed the same check (1.6 eV off, no better than no change), and oxynitrides, the interface's own dipole and the other properties are unchecked.", "properties": {"barrier for holes": {"bar": "missed, with an error in a change of 0.63 eV, where 0.5 was allowed and predicting no change gives 1.03", "least_change_taken_as_resolved": "0.65 eV"}}, "failed": {"barrier for electrons": "an error in a change of 1.63 eV, against a bar of 0.50 and 1.60 for predicting no change"}}, "known_limit": "Against 12 measured cases on GaN and SiC, ten of this method's conduction edges were within about 0.8 eV, as often high as low. MgO's was about 3 eV too low, and that of an oxide of Al and Ti 1.5 eV too high. So a change in the barrier for electrons between insulators was no better than predicting none.", "caveats": ["By our own rule, a cell is partly crystallised if its cations' strongest Bragg peak is over half a perfect crystal's. Glassy ones have 0.15 to 0.4 of it, and some lie between.", "The hybrid's gaps of these glasses can miss those of real films by about 2 eV either way. Silica's is 9.9 eV against a measured 8.9 (Afanas'ev and Stesmans, 2000), and MgO's barriers on GaN are 2.3 eV for holes and 0.1 for electrons, against a measured 1.2 and 2.8 (Supardan and colleagues, 2019)."], "why_null": "On GaN, this method put the conduction edge about 3 eV too low for MgO, and 1.5 eV too high for an oxide of Al and Ti, so it gives no barrier for electrons for insulators like those.", "against_photoemission": "This very pair wasn't compared. In the check's TiO₂ on GaN, the insulator's conduction edge over the channel's valence edge is 0.53 eV above one group's measured value, and the barrier for holes is 0.34 eV above one group's measured value. This design may miss by another amount.", "quench_ps": 13.8, "partly_crystallised": false, "strongest_bragg_peak_of_the_cations": 0.311, "barriers_ev": {"electrons": null, "holes": 0.889}, "r2scan_gap_at_one_k_point_ev": 2.256, "largest_force_left_ev_angstrom": 0.208, "structure_from_learned_potential": {"lattice_angstrom": [[9.567, 5.524, 0.0], [-9.567, 5.524, 0.0], [0.0, 0.0, 45.793]], "sites_fractional": [["Ga", 0.0014, 0.5051, 0.6122], ["Ga", 0.1674, 0.834, 0.6105], ["Ga", 0.005, 0.0028, 0.616], ["Ga", 0.1685, 0.3374, 0.6114], ["Ga", 0.3344, 0.6701, 0.612], ["Ga", 0.3356, 0.1689, 0.6095], ["Ga", 0.5007, 0.5019, 0.6122], ["Ga", 0.6734, 0.8419, 0.6145], ["Ga", 0.4972, 0.9995, 0.6116], ["Ga", 0.666, 0.3324, 0.6098], ["Ga", 0.8288, 0.6648, 0.613], ["Ga", 0.8336, 0.1709, 0.6121], ["N", 0.167, 0.6663, 0.5974], ["N", 0.3342, 0.0012, 0.5969], ["N", 0.1661, 0.1693, 0.5986], ["N", 0.335, 0.5034, 0.5985], ["N", 0.5047, 0.8365, 0.5989], ["N", 0.5016, 0.3369, 0.5971], ["N", 0.6655, 0.6717, 0.5992], ["N", 0.8415, 0.0074, 0.5995], ["N", 0.6655, 0.1648, 0.5979], ["N", 0.8339, 0.5008, 0.5981], ["N", 0.9969, 0.833, 0.5999], ["N", 0.0011, 0.3372, 0.5989], ["Ga", 0.1667, 0.6662, 0.5555], ["Ga", 0.3339, 0.9999, 0.555], ["Ga", 0.1653, 0.1662, 0.556], ["Ga", 0.3338, 0.5006, 0.5559], ["Ga", 0.5013, 0.8337, 0.5563], ["Ga", 0.5001, 0.3341, 0.5551], ["Ga", 0.6665, 0.6678, 0.5564], ["Ga", 0.8349, 0.0008, 0.5567], ["Ga", 0.6665, 0.1659, 0.5555], ["Ga", 0.8341, 0.5007, 0.5557], ["Ga", 0.9991, 0.8336, 0.5567], ["Ga", 0.0, 0.3339, 0.556], ["N", 0.0, 0.5, 0.542], ["N", 0.1667, 0.8333, 0.542], ["N", 0.0, 0.0, 0.542], ["N", 0.1667, 0.3333, 0.542], ["N", 0.3333, 0.6667, 0.542], ["N", 0.3333, 0.1667, 0.542], ["N", 0.5, 0.5, 0.542], ["N", 0.6667, 0.8333, 0.542], ["N", 0.5, 0.0, 0.542], ["N", 0.6667, 0.3333, 0.542], ["N", 0.8333, 0.6667, 0.542], ["N", 0.8333, 0.1667, 0.542], ["Ga", 0.0, 0.5, 0.4993], ["Ga", 0.1667, 0.8333, 0.4993], ["Ga", 0.0, 0.0, 0.4993], ["Ga", 0.1667, 0.3333, 0.4993], ["Ga", 0.3333, 0.6667, 0.4993], ["Ga", 0.3333, 0.1667, 0.4993], ["Ga", 0.5, 0.5, 0.4993], ["Ga", 0.6667, 0.8333, 0.4993], ["Ga", 0.5, 0.0, 0.4993], ["Ga", 0.6667, 0.3333, 0.4993], ["Ga", 0.8333, 0.6667, 0.4993], ["Ga", 0.8333, 0.1667, 0.4993], ["N", 0.1667, 0.6667, 0.4853], ["N", 0.3333, 1.0, 0.4853], ["N", 0.1667, 0.1667, 0.4853], ["N", 0.3333, 0.5, 0.4853], ["N", 0.5, 0.8333, 0.4853], ["N", 0.5, 0.3333, 0.4853], ["N", 0.6667, 0.6667, 0.4853], ["N", 0.8333, 1.0, 0.4853], ["N", 0.6667, 0.1667, 0.4853], ["N", 0.8333, 0.5, 0.4853], ["N", 0.0, 0.8333, 0.4853], ["N", 1.0, 0.3333, 0.4853], ["Ga", 0.1667, 0.6667, 0.4426], ["Ga", 0.3333, 1.0, 0.4426], ["Ga", 0.1667, 0.1667, 0.4426], ["Ga", 0.3333, 0.5, 0.4426], ["Ga", 0.5, 0.8333, 0.4426], ["Ga", 0.5, 0.3333, 0.4426], ["Ga", 0.6667, 0.6667, 0.4426], ["Ga", 0.8333, 1.0, 0.4426], ["Ga", 0.6667, 0.1667, 0.4426], ["Ga", 0.8333, 0.5, 0.4426], ["Ga", 0.0, 0.8333, 0.4426], ["Ga", 1.0, 0.3333, 0.4426], ["N", 0.0, 0.5, 0.4286], ["N", 0.1667, 0.8333, 0.4286], ["N", 0.0, 0.0, 0.4286], ["N", 0.1667, 0.3333, 0.4286], ["N", 0.3333, 0.6667, 0.4286], ["N", 0.3333, 0.1667, 0.4286], ["N", 0.5, 0.5, 0.4286], ["N", 0.6667, 0.8333, 0.4286], ["N", 0.5, 0.0, 0.4286], ["N", 0.6667, 0.3333, 0.4286], ["N", 0.8333, 0.6667, 0.4286], ["N", 0.8333, 0.1667, 0.4286], ["Ga", 0.0, 0.5, 0.3858], ["Ga", 0.1667, 0.8333, 0.3858], ["Ga", 0.0, 0.0, 0.3858], ["Ga", 0.1667, 0.3333, 0.3858], ["Ga", 0.3333, 0.6667, 0.3858], ["Ga", 0.3333, 0.1667, 0.3858], ["Ga", 0.5, 0.5, 0.3858], ["Ga", 0.6667, 0.8333, 0.3858], ["Ga", 0.5, 0.0, 0.3858], ["Ga", 0.6667, 0.3333, 0.3858], ["Ga", 0.8333, 0.6667, 0.3858], ["Ga", 0.8333, 0.1667, 0.3858], ["N", 0.1667, 0.6667, 0.3719], ["N", 0.3333, 1.0, 0.3719], ["N", 0.1667, 0.1667, 0.3719], ["N", 0.3333, 0.5, 0.3719], ["N", 0.5, 0.8333, 0.3719], ["N", 0.5, 0.3333, 0.3719], ["N", 0.6667, 0.6667, 0.3719], ["N", 0.8333, 1.0, 0.3719], ["N", 0.6667, 0.1667, 0.3719], ["N", 0.8333, 0.5, 0.3719], ["N", 0.0, 0.8333, 0.3719], ["N", 1.0, 0.3333, 0.3719], ["H", 0.3333, 1.0, 0.3496], ["H", 0.1667, 0.1667, 0.3496], ["H", 0.3333, 0.5, 0.3496], ["H", 0.5, 0.8333, 0.3496], ["H", 0.6667, 0.6667, 0.3496], ["H", 0.6667, 0.1667, 0.3496], ["H", 0.8333, 0.5, 0.3496], ["H", 0.0, 0.8333, 0.3496], ["H", 1.0, 0.3333, 0.3496], ["Ga", 0.9982, 0.503, 0.0009], ["Ga", 0.1679, 0.835, 0.9997], ["Ga", 0.9996, 0.004, 0.0012], ["Ga", 0.1685, 0.3375, 0.0013], ["Ga", 0.3319, 0.6675, 0.002], ["Ga", 0.326, 0.1651, 0.0], ["Ga", 0.4987, 0.501, 0.0009], ["Ga", 0.6714, 0.8337, 0.9995], ["Ga", 0.5001, 0.0096, 0.9992], ["Ga", 0.668, 0.3364, 0.0004], ["Ga", 0.8297, 0.6651, 0.9989], ["Ga", 0.8307, 0.1655, 0.9991], ["N", 0.166, 0.669, 0.0148], ["N", 0.3314, 0.0013, 0.0146], ["N", 0.1651, 0.1698, 0.0156], ["N", 0.3342, 0.5028, 0.0156], ["N", 0.5026, 0.839, 0.0116], ["N", 0.4968, 0.3317, 0.0129], ["N", 0.6658, 0.6665, 0.0147], ["N", 0.8315, 0.0021, 0.0146], ["N", 0.6683, 0.1692, 0.0144], ["N", 0.8326, 0.5029, 0.0151], ["N", 0.9988, 0.8337, 0.0124], ["N", 0.9975, 0.3336, 0.0128], ["Ga", 0.1664, 0.6672, 0.057], ["Ga", 0.3332, 0.0002, 0.0567], ["Ga", 0.1668, 0.167, 0.0572], ["Ga", 0.3337, 0.5002, 0.0574], ["Ga", 0.5012, 0.8348, 0.0558], ["Ga", 0.4995, 0.3328, 0.0562], ["Ga", 0.667, 0.6668, 0.0567], ["Ga", 0.833, 0.0005, 0.0568], ["Ga", 0.6672, 0.1669, 0.0566], ["Ga", 0.8332, 0.5007, 0.0569], ["Ga", 0.9998, 0.8329, 0.0559], ["Ga", 0.9993, 0.3329, 0.0562], ["N", 0.0, 0.5, 0.0707], ["N", 0.1667, 0.8333, 0.0707], ["N", 0.0, 0.0, 0.0707], ["N", 0.1667, 0.3333, 0.0707], ["N", 0.3333, 0.6667, 0.0707], ["N", 0.3333, 0.1667, 0.0707], ["N", 0.5, 0.5, 0.0707], ["N", 0.6667, 0.8333, 0.0707], ["N", 0.5, 0.0, 0.0707], ["N", 0.6667, 0.3333, 0.0707], ["N", 0.8333, 0.6667, 0.0707], ["N", 0.8333, 0.1667, 0.0707], ["Ga", 0.0, 0.5, 0.1134], ["Ga", 0.1667, 0.8333, 0.1134], ["Ga", 0.0, 0.0, 0.1134], ["Ga", 0.1667, 0.3333, 0.1134], ["Ga", 0.3333, 0.6667, 0.1134], ["Ga", 0.3333, 0.1667, 0.1134], ["Ga", 0.5, 0.5, 0.1134], ["Ga", 0.6667, 0.8333, 0.1134], ["Ga", 0.5, 0.0, 0.1134], ["Ga", 0.6667, 0.3333, 0.1134], ["Ga", 0.8333, 0.6667, 0.1134], ["Ga", 0.8333, 0.1667, 0.1134], ["N", 0.1667, 0.6667, 0.1274], ["N", 0.3333, 1.0, 0.1274], ["N", 0.1667, 0.1667, 0.1274], ["N", 0.3333, 0.5, 0.1274], ["N", 0.5, 0.8333, 0.1274], ["N", 0.5, 0.3333, 0.1274], ["N", 0.6667, 0.6667, 0.1274], ["N", 0.8333, 1.0, 0.1274], ["N", 0.6667, 0.1667, 0.1274], ["N", 0.8333, 0.5, 0.1274], ["N", 0.0, 0.8333, 0.1274], ["N", 1.0, 0.3333, 0.1274], ["Ga", 0.1667, 0.6667, 0.1701], ["Ga", 0.3333, 1.0, 0.1701], ["Ga", 0.1667, 0.1667, 0.1701], ["Ga", 0.3333, 0.5, 0.1701], ["Ga", 0.5, 0.8333, 0.1701], ["Ga", 0.5, 0.3333, 0.1701], ["Ga", 0.6667, 0.6667, 0.1701], ["Ga", 0.8333, 1.0, 0.1701], ["Ga", 0.6667, 0.1667, 0.1701], ["Ga", 0.8333, 0.5, 0.1701], ["Ga", 0.0, 0.8333, 0.1701], ["Ga", 1.0, 0.3333, 0.1701], ["N", 0.0, 0.5, 0.1841], ["N", 0.1667, 0.8333, 0.1841], ["N", 0.0, 0.0, 0.1841], ["N", 0.1667, 0.3333, 0.1841], ["N", 0.3333, 0.6667, 0.1841], ["N", 0.3333, 0.1667, 0.1841], ["N", 0.5, 0.5, 0.1841], ["N", 0.6667, 0.8333, 0.1841], ["N", 0.5, 0.0, 0.1841], ["N", 0.6667, 0.3333, 0.1841], ["N", 0.8333, 0.6667, 0.1841], ["N", 0.8333, 0.1667, 0.1841], ["Ga", 0.0, 0.5, 0.2269], ["Ga", 0.1667, 0.8333, 0.2269], ["Ga", 0.0, 0.0, 0.2269], ["Ga", 0.1667, 0.3333, 0.2269], ["Ga", 0.3333, 0.6667, 0.2269], ["Ga", 0.3333, 0.1667, 0.2269], ["Ga", 0.5, 0.5, 0.2269], ["Ga", 0.6667, 0.8333, 0.2269], ["Ga", 0.5, 0.0, 0.2269], ["Ga", 0.6667, 0.3333, 0.2269], ["Ga", 0.8333, 0.6667, 0.2269], ["Ga", 0.8333, 0.1667, 0.2269], ["N", 0.1667, 0.6667, 0.2408], ["N", 0.3333, 1.0, 0.2408], ["N", 0.1667, 0.1667, 0.2408], ["N", 0.3333, 0.5, 0.2408], ["N", 0.5, 0.8333, 0.2408], ["N", 0.5, 0.3333, 0.2408], ["N", 0.6667, 0.6667, 0.2408], ["N", 0.8333, 1.0, 0.2408], ["N", 0.6667, 0.1667, 0.2408], ["N", 0.8333, 0.5, 0.2408], ["N", 0.0, 0.8333, 0.2408], ["N", 1.0, 0.3333, 0.2408], ["H", 0.3333, 1.0, 0.2631], ["H", 0.1667, 0.1667, 0.2631], ["H", 0.3333, 0.5, 0.2631], ["H", 0.5, 0.8333, 0.2631], ["H", 0.6667, 0.6667, 0.2631], ["H", 0.6667, 0.1667, 0.2631], ["H", 0.8333, 0.5, 0.2631], ["H", 0.0, 0.8333, 0.2631], ["H", 1.0, 0.3333, 0.2631], ["O", 0.7736, 0.6099, 0.651], ["O", 0.54, 0.3767, 0.7553], ["O", 0.6973, 0.5902, 0.9098], ["O", 0.0066, 0.1254, 0.9152], ["O", 0.1315, 0.8486, 0.8422], ["Ti", 0.5598, 0.2425, 0.8463], ["O", 0.5858, 0.6334, 0.8516], ["Ti", 0.6895, 0.198, 0.9369], ["O", 0.4556, 0.8317, 0.7056], ["O", 0.6975, 0.0503, 0.6988], ["O", 0.3172, 0.6418, 0.8635], ["O", 0.3406, 0.0816, 0.9083], ["Ti", 0.1538, 0.4877, 0.8759], ["Ti", 0.3409, 0.5218, 0.9389], ["O", 0.0931, 0.624, 0.8027], ["O", 0.1542, 0.0528, 0.8008], ["O", 0.8307, 0.427, 0.7659], ["Ti", 0.6782, 0.3696, 0.7333], ["O", 0.727, 0.9219, 0.9113], ["O", 0.0448, 0.7187, 0.7492], ["O", 0.8161, 0.8598, 0.7112], ["O", 0.8799, 0.3435, 0.8201], ["Ti", 0.6405, 0.1494, 0.6731], ["O", 0.4996, 0.0708, 0.961], ["O", 0.264, 0.9748, 0.6963], ["O", 0.0214, 0.5437, 0.8594], ["O", 0.4985, 0.0007, 0.6532], ["O", 0.7062, 0.3478, 0.9614], ["O", 0.8371, 0.6864, 0.8533], ["O", 0.7222, 0.8328, 0.9607], ["Ti", 0.9045, 0.7694, 0.7283], ["Ti", 0.5488, 0.8717, 0.9044], ["Ti", 0.5573, 0.0187, 0.7322], ["O", 0.7577, 0.7725, 0.7734], ["Al", 0.6355, 0.5794, 0.765], ["O", 0.7922, 0.4474, 0.6976], ["O", 0.9636, 0.3094, 0.8813], ["Al", 0.959, 0.5994, 0.7772], ["O", 0.0194, 0.65, 0.9151], ["O", 0.3746, 0.9526, 0.7461], ["Ti", 0.8552, 0.3573, 0.8592], ["O", 0.3424, 0.5641, 0.8104], ["Ti", 0.996, 0.5708, 0.6891], ["O", 0.5, 0.5288, 0.9609], ["Ti", 0.3269, 0.2075, 0.8872], ["O", 0.9614, 0.726, 0.6967], ["Ti", 0.2057, 0.0847, 0.6772], ["O", 0.4945, 0.5808, 0.7472], ["O", 0.7906, 0.3575, 0.9124], ["Ti", 0.744, 0.262, 0.7915], ["Ti", 0.033, 0.1807, 0.8769], ["O", 0.5515, 0.4186, 0.7045], ["Ti", 0.324, 0.8194, 0.6718], ["O", 0.2518, 0.2623, 0.7535], ["Ti", 0.4118, 0.6747, 0.7272], ["O", 0.8001, 0.1339, 0.9572], ["O", 0.1996, 0.8309, 0.6488], ["Ti", 0.6564, 0.4596, 0.6711], ["O", 0.4998, 0.3509, 0.8726], ["O", 0.189, 0.3536, 0.8643], ["O", 0.8993, 0.6777, 0.803], ["O", 0.8293, 0.2109, 0.6526], ["Al", 0.6523, 0.6638, 0.9411], ["O", 0.1854, 0.7104, 0.7015], ["O", 0.1502, 0.1026, 0.8655], ["O", 0.6204, 0.5461, 0.8027], ["Ti", 0.7436, 0.703, 0.8183], ["Ti", 0.0026, 0.3131, 0.6747], ["O", 0.1971, 0.5239, 0.9146], ["Al", 0.3347, 0.0161, 0.9437], ["O", 0.5965, 0.0591, 0.911], ["O", 0.9996, 0.0452, 0.9625], ["O", 0.2728, 0.1247, 0.9609], ["O", 0.4985, 0.6712, 0.92], ["O", 0.7243, 0.8887, 0.6529], ["Ti", 0.8629, 0.5241, 0.9365], ["O", 0.6396, 0.3066, 0.6501], ["O", 0.6623, 0.1897, 0.7523], ["Ti", 0.1097, 0.0888, 0.7661], ["O", 0.0155, 0.4246, 0.7042], ["Ti", 0.7085, 0.0167, 0.8405], ["O", 0.3463, 0.6938, 0.6517], ["O", 0.2909, 0.6612, 0.7539], ["O", 0.9317, 0.0617, 0.7686], ["O", 0.0353, 0.0101, 0.6562], ["Ti", 0.2049, 0.861, 0.7289], ["Al", 0.8466, 0.0061, 0.9406], ["Ti", 0.3968, 0.3848, 0.7313], ["O", 0.7315, 0.4257, 0.8563], ["O", 0.2003, 0.3449, 0.9618], ["O", 0.5672, 0.1811, 0.7047], ["O", 0.7978, 0.6343, 0.9589], ["Al", 0.1978, 0.0271, 0.8362], ["O", 0.5973, 0.2626, 0.8075], ["Al", 0.1568, 0.1844, 0.9434], ["O", 0.0888, 0.9555, 0.738], ["Ti", 0.6606, 0.5434, 0.8728], ["O", 0.3248, 0.1532, 0.6488], ["O", 0.0038, 0.5082, 0.653], ["Ti", 0.9986, 0.6793, 0.8377], ["Ti", 0.1864, 0.6908, 0.934], ["O", 0.4831, 0.4681, 0.6522], ["O", 0.2821, 0.2621, 0.696], ["O", 0.7236, 0.0803, 0.8009], ["Ti", 0.8165, 0.9804, 0.6852], ["O", 0.3755, 0.1172, 0.8463], ["O", 0.3447, 0.5134, 0.7042], ["Ti", 0.75, 0.9368, 0.7785], ["O", 0.0015, 0.5349, 0.9614], ["O", 0.284, 0.2963, 0.9149], ["Al", 0.3299, 0.4112, 0.6732], ["O", 0.9762, 0.1599, 0.6921], ["O", 0.3444, 0.8147, 0.9166], ["Ti", 0.4567, 0.6979, 0.8386], ["O", 0.611, 0.9073, 0.7525], ["O", 0.6749, 0.1657, 0.8548], ["O", 0.4132, 0.8128, 0.8131], ["O", 0.5631, 0.8773, 0.8637], ["O", 0.2095, 0.8467, 0.9595], ["O", 0.7663, 0.5902, 0.7405], ["O", 0.1743, 0.3631, 0.6526], ["Ti", 0.2779, 0.6679, 0.7944], ["O", 0.8792, 0.0723, 0.8531], ["O", 0.6944, 0.8531, 0.8179], ["O", 0.3015, 0.6338, 0.9621]]}, "structure_after_r2scan": {"lattice_angstrom": [[9.567, 5.524, 0.0], [-9.567, 5.524, 0.0], [0.0, 0.0, 45.793]], "sites_fractional": [["Ga", 0.0001, 0.5036, 0.6125], ["Ga", 0.1729, 0.8335, 0.6118], ["Ga", 0.0001, 0.9994, 0.6149], ["Ga", 0.1665, 0.3341, 0.6113], ["Ga", 0.3329, 0.6611, 0.6119], ["Ga", 0.3315, 0.1668, 0.6111], ["Ga", 0.5019, 0.4994, 0.6125], ["Ga", 0.6705, 0.8371, 0.6142], ["Ga", 0.4965, 0.995, 0.6115], ["Ga", 0.6649, 0.3285, 0.6103], ["Ga", 0.8278, 0.6603, 0.614], ["Ga", 0.8362, 0.1695, 0.6117], ["N", 0.168, 0.6638, 0.5978], ["N", 0.3358, 0.0027, 0.5974], ["N", 0.1623, 0.1658, 0.5982], ["N", 0.3347, 0.4972, 0.5981], ["N", 0.5003, 0.8296, 0.599], ["N", 0.5, 0.3327, 0.5979], ["N", 0.6667, 0.6691, 0.5992], ["N", 0.8367, 0.0029, 0.5989], ["N", 0.6662, 0.162, 0.5982], ["N", 0.832, 0.4974, 0.5982], ["N", 0.9997, 0.8298, 0.6012], ["N", 0.0011, 0.337, 0.5986], ["Ga", 0.1669, 0.666, 0.5557], ["Ga", 0.334, 0.0006, 0.5554], ["Ga", 0.1653, 0.1662, 0.556], ["Ga", 0.3338, 0.4997, 0.5557], ["Ga", 0.5006, 0.8327, 0.5563], ["Ga", 0.4997, 0.3334, 0.5556], ["Ga", 0.6667, 0.6674, 0.5565], ["Ga", 0.834, 0.0002, 0.5564], ["Ga", 0.6666, 0.1657, 0.5556], ["Ga", 0.8336, 0.5003, 0.5559], ["Ga", 0.9996, 0.8329, 0.5571], ["Ga", 0.0002, 0.3342, 0.5559], ["N", 0.0, 0.5, 0.542], ["N", 0.1667, 0.8333, 0.542], ["N", 0.0, 0.0, 0.542], ["N", 0.1667, 0.3333, 0.542], ["N", 0.3333, 0.6667, 0.542], ["N", 0.3333, 0.1667, 0.542], ["N", 0.5, 0.5, 0.542], ["N", 0.6667, 0.8333, 0.542], ["N", 0.5, 0.0, 0.542], ["N", 0.6667, 0.3333, 0.542], ["N", 0.8333, 0.6667, 0.542], ["N", 0.8333, 0.1667, 0.542], ["Ga", 0.0, 0.5, 0.4993], ["Ga", 0.1667, 0.8333, 0.4993], ["Ga", 0.0, 0.0, 0.4993], ["Ga", 0.1667, 0.3333, 0.4993], ["Ga", 0.3333, 0.6667, 0.4993], ["Ga", 0.3333, 0.1667, 0.4993], ["Ga", 0.5, 0.5, 0.4993], ["Ga", 0.6667, 0.8333, 0.4993], ["Ga", 0.5, 0.0, 0.4993], ["Ga", 0.6667, 0.3333, 0.4993], ["Ga", 0.8333, 0.6667, 0.4993], ["Ga", 0.8333, 0.1667, 0.4993], ["N", 0.1667, 0.6667, 0.4853], ["N", 0.3333, 1.0, 0.4853], ["N", 0.1667, 0.1667, 0.4853], ["N", 0.3333, 0.5, 0.4853], ["N", 0.5, 0.8333, 0.4853], ["N", 0.5, 0.3333, 0.4853], ["N", 0.6667, 0.6667, 0.4853], ["N", 0.8333, 1.0, 0.4853], ["N", 0.6667, 0.1667, 0.4853], ["N", 0.8333, 0.5, 0.4853], ["N", 0.0, 0.8333, 0.4853], ["N", 1.0, 0.3333, 0.4853], ["Ga", 0.1667, 0.6667, 0.4426], ["Ga", 0.3333, 1.0, 0.4426], ["Ga", 0.1667, 0.1667, 0.4426], ["Ga", 0.3333, 0.5, 0.4426], ["Ga", 0.5, 0.8333, 0.4426], ["Ga", 0.5, 0.3333, 0.4426], ["Ga", 0.6667, 0.6667, 0.4426], ["Ga", 0.8333, 1.0, 0.4426], ["Ga", 0.6667, 0.1667, 0.4426], ["Ga", 0.8333, 0.5, 0.4426], ["Ga", 0.0, 0.8333, 0.4426], ["Ga", 1.0, 0.3333, 0.4426], ["N", 0.0, 0.5, 0.4286], ["N", 0.1667, 0.8333, 0.4286], ["N", 0.0, 0.0, 0.4286], ["N", 0.1667, 0.3333, 0.4286], ["N", 0.3333, 0.6667, 0.4286], ["N", 0.3333, 0.1667, 0.4286], ["N", 0.5, 0.5, 0.4286], ["N", 0.6667, 0.8333, 0.4286], ["N", 0.5, 0.0, 0.4286], ["N", 0.6667, 0.3333, 0.4286], ["N", 0.8333, 0.6667, 0.4286], ["N", 0.8333, 0.1667, 0.4286], ["Ga", 0.0, 0.5, 0.3858], ["Ga", 0.1667, 0.8333, 0.3858], ["Ga", 0.0, 0.0, 0.3858], ["Ga", 0.1667, 0.3333, 0.3858], ["Ga", 0.3333, 0.6667, 0.3858], ["Ga", 0.3333, 0.1667, 0.3858], ["Ga", 0.5, 0.5, 0.3858], ["Ga", 0.6667, 0.8333, 0.3858], ["Ga", 0.5, 0.0, 0.3858], ["Ga", 0.6667, 0.3333, 0.3858], ["Ga", 0.8333, 0.6667, 0.3858], ["Ga", 0.8333, 0.1667, 0.3858], ["N", 0.1667, 0.6667, 0.3719], ["N", 0.3333, 1.0, 0.3719], ["N", 0.1667, 0.1667, 0.3719], ["N", 0.3333, 0.5, 0.3719], ["N", 0.5, 0.8333, 0.3719], ["N", 0.5, 0.3333, 0.3719], ["N", 0.6667, 0.6667, 0.3719], ["N", 0.8333, 1.0, 0.3719], ["N", 0.6667, 0.1667, 0.3719], ["N", 0.8333, 0.5, 0.3719], ["N", 0.0, 0.8333, 0.3719], ["N", 1.0, 0.3333, 0.3719], ["H", 0.3333, 1.0, 0.3496], ["H", 0.1667, 0.1667, 0.3496], ["H", 0.3333, 0.5, 0.3496], ["H", 0.5, 0.8333, 0.3496], ["H", 0.6667, 0.6667, 0.3496], ["H", 0.6667, 0.1667, 0.3496], ["H", 0.8333, 0.5, 0.3496], ["H", 0.0, 0.8333, 0.3496], ["H", 1.0, 0.3333, 0.3496], ["Ga", 0.9986, 0.5026, 0.0008], ["Ga", 0.1687, 0.8343, 0.9997], ["Ga", 0.0001, 0.0033, 0.0011], ["Ga", 0.1691, 0.3366, 0.0013], ["Ga", 0.3322, 0.6668, 0.002], ["Ga", 0.3263, 0.1642, 0.0001], ["Ga", 0.499, 0.5004, 0.001], ["Ga", 0.6721, 0.833, 0.9996], ["Ga", 0.5007, 0.0093, 0.9994], ["Ga", 0.6688, 0.3354, 0.0008], ["Ga", 0.8297, 0.6639, 0.999], ["Ga", 0.8308, 0.1643, 0.9991], ["N", 0.1665, 0.6686, 0.0148], ["N", 0.3319, 0.0009, 0.0146], ["N", 0.1656, 0.169, 0.0155], ["N", 0.3346, 0.5023, 0.0156], ["N", 0.5031, 0.8384, 0.0116], ["N", 0.4975, 0.3312, 0.0129], ["N", 0.6663, 0.6658, 0.0148], ["N", 0.8322, 0.0014, 0.0146], ["N", 0.6691, 0.1684, 0.0145], ["N", 0.8335, 0.5026, 0.0151], ["N", 0.9993, 0.833, 0.0123], ["N", 0.998, 0.3331, 0.0127], ["Ga", 0.1664, 0.6672, 0.057], ["Ga", 0.3332, 0.0001, 0.0567], ["Ga", 0.1668, 0.167, 0.0572], ["Ga", 0.3337, 0.5001, 0.0574], ["Ga", 0.5012, 0.8348, 0.0558], ["Ga", 0.4995, 0.3328, 0.0562], ["Ga", 0.6671, 0.6667, 0.0568], ["Ga", 0.8331, 0.0005, 0.0567], ["Ga", 0.6673, 0.1668, 0.0567], ["Ga", 0.8333, 0.5008, 0.0569], ["Ga", 0.9997, 0.8328, 0.0559], ["Ga", 0.9993, 0.3329, 0.0561], ["N", 0.0, 0.5, 0.0707], ["N", 0.1667, 0.8333, 0.0707], ["N", 0.0, 0.0, 0.0707], ["N", 0.1667, 0.3333, 0.0707], ["N", 0.3333, 0.6667, 0.0707], ["N", 0.3333, 0.1667, 0.0707], ["N", 0.5, 0.5, 0.0707], ["N", 0.6667, 0.8333, 0.0707], ["N", 0.5, 0.0, 0.0707], ["N", 0.6667, 0.3333, 0.0707], ["N", 0.8333, 0.6667, 0.0707], ["N", 0.8333, 0.1667, 0.0707], ["Ga", 0.0, 0.5, 0.1134], ["Ga", 0.1667, 0.8333, 0.1134], ["Ga", 0.0, 0.0, 0.1134], ["Ga", 0.1667, 0.3333, 0.1134], ["Ga", 0.3333, 0.6667, 0.1134], ["Ga", 0.3333, 0.1667, 0.1134], ["Ga", 0.5, 0.5, 0.1134], ["Ga", 0.6667, 0.8333, 0.1134], ["Ga", 0.5, 0.0, 0.1134], ["Ga", 0.6667, 0.3333, 0.1134], ["Ga", 0.8333, 0.6667, 0.1134], ["Ga", 0.8333, 0.1667, 0.1134], ["N", 0.1667, 0.6667, 0.1274], ["N", 0.3333, 1.0, 0.1274], ["N", 0.1667, 0.1667, 0.1274], ["N", 0.3333, 0.5, 0.1274], ["N", 0.5, 0.8333, 0.1274], ["N", 0.5, 0.3333, 0.1274], ["N", 0.6667, 0.6667, 0.1274], ["N", 0.8333, 1.0, 0.1274], ["N", 0.6667, 0.1667, 0.1274], ["N", 0.8333, 0.5, 0.1274], ["N", 0.0, 0.8333, 0.1274], ["N", 1.0, 0.3333, 0.1274], ["Ga", 0.1667, 0.6667, 0.1701], ["Ga", 0.3333, 1.0, 0.1701], ["Ga", 0.1667, 0.1667, 0.1701], ["Ga", 0.3333, 0.5, 0.1701], ["Ga", 0.5, 0.8333, 0.1701], ["Ga", 0.5, 0.3333, 0.1701], ["Ga", 0.6667, 0.6667, 0.1701], ["Ga", 0.8333, 1.0, 0.1701], ["Ga", 0.6667, 0.1667, 0.1701], ["Ga", 0.8333, 0.5, 0.1701], ["Ga", 0.0, 0.8333, 0.1701], ["Ga", 1.0, 0.3333, 0.1701], ["N", 0.0, 0.5, 0.1841], ["N", 0.1667, 0.8333, 0.1841], ["N", 0.0, 0.0, 0.1841], ["N", 0.1667, 0.3333, 0.1841], ["N", 0.3333, 0.6667, 0.1841], ["N", 0.3333, 0.1667, 0.1841], ["N", 0.5, 0.5, 0.1841], ["N", 0.6667, 0.8333, 0.1841], ["N", 0.5, 0.0, 0.1841], ["N", 0.6667, 0.3333, 0.1841], ["N", 0.8333, 0.6667, 0.1841], ["N", 0.8333, 0.1667, 0.1841], ["Ga", 0.0, 0.5, 0.2269], ["Ga", 0.1667, 0.8333, 0.2269], ["Ga", 0.0, 0.0, 0.2269], ["Ga", 0.1667, 0.3333, 0.2269], ["Ga", 0.3333, 0.6667, 0.2269], ["Ga", 0.3333, 0.1667, 0.2269], ["Ga", 0.5, 0.5, 0.2269], ["Ga", 0.6667, 0.8333, 0.2269], ["Ga", 0.5, 0.0, 0.2269], ["Ga", 0.6667, 0.3333, 0.2269], ["Ga", 0.8333, 0.6667, 0.2269], ["Ga", 0.8333, 0.1667, 0.2269], ["N", 0.1667, 0.6667, 0.2408], ["N", 0.3333, 1.0, 0.2408], ["N", 0.1667, 0.1667, 0.2408], ["N", 0.3333, 0.5, 0.2408], ["N", 0.5, 0.8333, 0.2408], ["N", 0.5, 0.3333, 0.2408], ["N", 0.6667, 0.6667, 0.2408], ["N", 0.8333, 1.0, 0.2408], ["N", 0.6667, 0.1667, 0.2408], ["N", 0.8333, 0.5, 0.2408], ["N", 0.0, 0.8333, 0.2408], ["N", 1.0, 0.3333, 0.2408], ["H", 0.3333, 1.0, 0.2631], ["H", 0.1667, 0.1667, 0.2631], ["H", 0.3333, 0.5, 0.2631], ["H", 0.5, 0.8333, 0.2631], ["H", 0.6667, 0.6667, 0.2631], ["H", 0.6667, 0.1667, 0.2631], ["H", 0.8333, 0.5, 0.2631], ["H", 0.0, 0.8333, 0.2631], ["H", 1.0, 0.3333, 0.2631], ["O", 0.7722, 0.6002, 0.6517], ["O", 0.5361, 0.3739, 0.7564], ["O", 0.6973, 0.5857, 0.9097], ["O", 0.006, 0.1255, 0.9152], ["O", 0.1319, 0.8476, 0.8419], ["Ti", 0.5593, 0.2406, 0.8456], ["O", 0.5874, 0.6337, 0.8527], ["Ti", 0.6891, 0.1961, 0.937], ["O", 0.4618, 0.8396, 0.7043], ["O", 0.7176, 0.056, 0.6979], ["O", 0.319, 0.6373, 0.865], ["O", 0.3415, 0.077, 0.9084], ["Ti", 0.1511, 0.484, 0.8764], ["Ti", 0.3412, 0.5207, 0.9391], ["O", 0.0922, 0.6185, 0.8028], ["O", 0.1491, 0.0606, 0.8023], ["O", 0.8305, 0.4229, 0.7665], ["Ti", 0.677, 0.3732, 0.7348], ["O", 0.7283, 0.9165, 0.9111], ["O", 0.0471, 0.707, 0.7479], ["O", 0.8105, 0.8536, 0.7101], ["O", 0.8778, 0.3328, 0.8191], ["Ti", 0.6468, 0.1343, 0.672], ["O", 0.4998, 0.0695, 0.9612], ["O", 0.2052, 0.9948, 0.6986], ["O", 0.021, 0.5399, 0.8588], ["O", 0.5152, 0.9821, 0.652], ["O", 0.7097, 0.3456, 0.962], ["O", 0.8391, 0.6841, 0.8528], ["O", 0.7225, 0.8304, 0.9608], ["Ti", 0.8931, 0.7666, 0.7302], ["Ti", 0.5502, 0.8686, 0.9043], ["Ti", 0.5433, 0.0168, 0.7298], ["O", 0.755, 0.7663, 0.7728], ["Al", 0.6307, 0.5673, 0.767], ["O", 0.7885, 0.4376, 0.6984], ["O", 0.9612, 0.3069, 0.8814], ["Al", 0.9615, 0.5957, 0.7768], ["O", 0.0191, 0.6466, 0.9151], ["O", 0.36, 0.9506, 0.7409], ["Ti", 0.8549, 0.3525, 0.8577], ["O", 0.34, 0.5578, 0.8113], ["Ti", 0.9927, 0.5687, 0.6898], ["O", 0.5006, 0.5272, 0.9611], ["Ti", 0.3275, 0.2026, 0.8872], ["O", 0.9601, 0.7246, 0.6989], ["Ti", 0.1772, 0.1184, 0.6788], ["O", 0.4918, 0.5755, 0.7511], ["O", 0.7884, 0.3542, 0.9129], ["Ti", 0.7397, 0.2536, 0.7904], ["Ti", 0.0305, 0.1776, 0.8768], ["O", 0.551, 0.4076, 0.7058], ["Ti", 0.3405, 0.7907, 0.6713], ["O", 0.2458, 0.2558, 0.7512], ["Ti", 0.4439, 0.7002, 0.7324], ["O", 0.7995, 0.1309, 0.9574], ["O", 0.2417, 0.8334, 0.6477], ["Ti", 0.6514, 0.4487, 0.6713], ["O", 0.5016, 0.348, 0.8725], ["O", 0.1862, 0.35, 0.8645], ["O", 0.9032, 0.6778, 0.8022], ["O", 0.8448, 0.2046, 0.6527], ["Al", 0.6526, 0.6614, 0.9409], ["O", 0.1895, 0.7198, 0.699], ["O", 0.1492, 0.0988, 0.8662], ["O", 0.6243, 0.5427, 0.8049], ["Ti", 0.7496, 0.7041, 0.8183], ["Ti", 0.0076, 0.2988, 0.6772], ["O", 0.1942, 0.5181, 0.9153], ["Al", 0.3351, 0.0151, 0.944], ["O", 0.5977, 0.0535, 0.9115], ["O", 0.0001, 0.0434, 0.9623], ["O", 0.2733, 0.1237, 0.9609], ["O", 0.4995, 0.6681, 0.9203], ["O", 0.7099, 0.8706, 0.6533], ["Ti", 0.8621, 0.521, 0.9365], ["O", 0.6392, 0.2968, 0.6506], ["O", 0.6529, 0.1879, 0.7509], ["Ti", 0.1013, 0.0898, 0.7673], ["O", 0.0236, 0.4253, 0.7035], ["Ti", 0.7055, 0.013, 0.8399], ["O", 0.3471, 0.6436, 0.6529], ["O", 0.3022, 0.6688, 0.7546], ["O", 0.9215, 0.0609, 0.7694], ["O", 0.9992, 0.0115, 0.6553], ["Ti", 0.1839, 0.8584, 0.7252], ["Al", 0.8467, 0.004, 0.9404], ["Ti", 0.393, 0.39, 0.73], ["O", 0.7332, 0.4227, 0.8556], ["O", 0.2029, 0.3434, 0.9619], ["O", 0.5454, 0.1442, 0.7013], ["O", 0.7972, 0.6311, 0.959], ["Al", 0.1963, 0.0263, 0.8364], ["O", 0.5975, 0.2605, 0.8068], ["Al", 0.1572, 0.1827, 0.9432], ["O", 0.0602, 0.935, 0.7446], ["Ti", 0.6613, 0.5398, 0.8725], ["O", 0.2914, 0.1481, 0.6496], ["O", 0.0011, 0.5258, 0.6529], ["Ti", 0.0013, 0.6772, 0.837], ["Ti", 0.1858, 0.6879, 0.934], ["O", 0.4865, 0.4741, 0.6526], ["O", 0.2886, 0.3041, 0.6944], ["O", 0.7093, 0.0687, 0.7996], ["Ti", 0.8274, 0.9731, 0.6818], ["O", 0.3745, 0.115, 0.846], ["O", 0.3746, 0.549, 0.7057], ["Ti", 0.7416, 0.9292, 0.7776], ["O", 0.0033, 0.5347, 0.9614], ["O", 0.2844, 0.291, 0.9147], ["Al", 0.341, 0.4656, 0.6714], ["O", 0.003, 0.1548, 0.6955], ["O", 0.3449, 0.8085, 0.9166], ["Ti", 0.4548, 0.6916, 0.8394], ["O", 0.5965, 0.8883, 0.751], ["O", 0.6719, 0.1617, 0.8546], ["O", 0.4108, 0.8067, 0.814], ["O", 0.5647, 0.8751, 0.8633], ["O", 0.2106, 0.8453, 0.9596], ["O", 0.7624, 0.5831, 0.742], ["O", 0.169, 0.363, 0.6526], ["Ti", 0.2778, 0.6627, 0.7948], ["O", 0.8768, 0.0705, 0.8526], ["O", 0.6963, 0.8503, 0.8173], ["O", 0.3018, 0.6324, 0.9623]]}, "definitions": "The barrier for holes is the channel's valence edge less the insulator's, and that for electrons is the insulator's conduction edge less the channel's. By our own rule, the glass's valence edge passes over one filled level for every 20 anions, which in oxides usually puts it 0.2 to 0.7 eV under the highest, and with nitrogen can put it further. Its conduction edge passes over up to as many empty levels that are spread over fewer than ten atoms.", "run_times": ["r²SCAN and HSE06 on the channel's crystal (4 atoms): 11 s on 16 vCPUs (Intel Xeon).", "melt, quench and vibrations of the glass with PET-MAD, 6 runs (116 atoms): 2,775 to 2,867 s each on 4 vCPUs (AMD EPYC).", "r²SCAN relaxation of the glass in the DFT code, 6 runs (116 atoms): 217 to 786 s each on 16 vCPUs (AMD EPYC, Intel Xeon).", "levels of the glass in the DFT code, once with HSE06 and twice with dielectric-dependent PBE0, 6 runs (116 atoms): 371 to 501 s each on 16 vCPUs (AMD EPYC, Intel Xeon).", "melt and quench of the insulator on the channel with PET-MAD, 10 runs (293 atoms): 1,345 to 2,714 s each on 16 vCPUs (AMD EPYC, Intel Xeon).", "r²SCAN relaxation of the stack in the DFT code, 10 runs (383 atoms): 422 to 1,247 s each on 16 vCPUs (AMD EPYC, Intel Xeon)."]}